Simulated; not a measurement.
{"formula": "HfBr4", "space_group": "P2/c", "property": "Bader charges", "method": {"name": "r²SCAN+rVV10, with Bader's analysis of the density", "program": "our DFT code", "known_error": "In our tests on over 100 crystals, our DFT code's and VASP's mean charges of an element differed by 0.01 e in the median, and by about 0.3 e at most, in perchlorates, where our DFT code's match a calculation with all the electrons."}, "notes": ["Sites are numbered by element in the order of the structure's list, and are given only where an element's atoms differ by 0.05 e or more.", "A Bader charge is not an oxidation state: in a salt it's usually smaller, and in an alloy it also counts how the atoms share the space.", "Our own script averages the atoms' charges, and gives any maximum of the density on a bond between two like atoms of a non-metal or metalloid to those atoms.", "The values leave out spin–orbit coupling.", "The remaining notes are on the crystal's structure and ground state.", "The gap of a halide in r²SCAN+rVV10 is typically 25 to 35% too narrow, by our tests."], "values": {"mean_charges_e": {"Hf": 2.28, "Br": -0.57}, "charges_of_unlike_sites_e": {"Br1": -0.61, "Br2": -0.53}, "mean_basin_volumes_Å3": {"Hf": 12.8, "Br": 36.4}}, "structure": {"cell": {"a": 6.651, "b": 7.74, "c": 6.51, "beta": 108.68}, "sites": [["Hf", "2e", 0, 0.1603, 0.25], ["Br", "4g", 0.2326, 0.112, 0.995], ["Br", "4g", 0.2557, 0.3656, 0.4831]], "relaxed_in": "r²SCAN+rVV10", "starting_structure": "a calculated one from the Alexandria database"}, "ground_state": {"method": "r²SCAN+rVV10", "program": "our DFT code", "energy_above_hull_meV_per_atom": 0, "magnetic_order": "none"}, "run_times": {"this_property": ["Our DFT code, r²SCAN+rVV10 single point with Bader charges (10 atoms, 128 k-points): 12 s on 16 vCPUs (Intel Xeon)."]}}